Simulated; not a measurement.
{"property": "how strain changes a hop's barrier", "host": "bixbyite Y2O3", "formula": "Y2O3", "defect": "an interstitial C", "symbol": "C_i", "method": "Plane-wave PAW DFT, in a supercell of 160 sites with one k-point away from Γ, Gaussian smearing of 0.01 eV and no symmetry, at 0 K and without vibrations, dispersion or spin–orbit coupling. The starts are the lowest form and the highest saddle of the lowest path for long-range travel that a search with elastic bands had found in r²SCAN, without strain and with an older build. r²SCAN relaxed the atoms to 0.005 eV/Å without strain, and to 0.01 at each strain of the series. The saddle, to twice those forces, came from a minimum-mode search that tested its curvature and order once but not its ends, and was mostly followed by relaxations across that mode and our own Newton steps along it. HSE06, PBEsol and DD-r²SCAN each moved the atoms again, without strain. Each method has its own lattice and elastic constants, and its cutoff's middle is 570 eV in r²SCAN, 510 eV in HSE06, 510 eV in PBEsol and 570 eV in DD-r²SCAN. DD-r²SCAN is a dielectric-dependent global hybrid on r²SCAN, whose 26.7% of exact exchange is the inverse of r²SCAN's optical permittivity. Each relaxed cell was searched for lower electronic states. A strained one starts from the unstrained structure and magnetic order, so another form may come lower under strain. Dipoles come from the stress less the perfect supercell's, averaged over the defect's own symmetry. Charged formation energies have Kumagai and Oba's correction, with r²SCAN's static permittivity and its slope in the strain. Their dipoles take the band edge's own slope, in place of the program's estimated offset. A barrier is a plain difference of energies.", "known_error": "This kind missed its check against measurements. The main methods missed five measured migration volumes, all small, by 93% of their mean size on average. Only one was in a host with a gap, germanium, where r²SCAN has the right sign but over twice the size. No saddle's anisotropy was checked. A migration volume can depend on the supercell's size, mostly in oxides and Ge. In r²SCAN a larger supercell changed 13 of 77 migration volumes by over 10% and 0.5 Å³, with a median of 19% among those. Ten of them were among the 32 in oxides, and two among the five in Ge.", "definitions": "Strain and stress are positive in tension. The conventional cell's a lies along x and its b in the plane of x and y, and tensors are listed as xx, yy, zz, yz, xz and xy. The elastic dipole is minus the formation energy's slope in the strain, with the atoms' chemical potentials fixed. The relaxation volume is that energy's slope in the pressure, where 1 Å³ is 6.24 meV/GPa. It's the crystal's change of volume at a fixed number of sites. An atom's listed neighbours are only its nearest, and may leave out bonds that are over about a tenth longer. A charged defect's values depend on where its electrons go, and have the Fermi level tied to the valence band's top unless they name the conduction band. Where a strain splits either edge, dipoles and slopes take its mean. The barrier is the saddle's energy over the lowest form's, which needn't lie beside it, and leaves out the defect's formation. The migration dipole is the saddle's less the mean over the lowest form's orientations, and a positive migration volume means that pressure raises the barrier. Under biaxial strain the crystal is a film on the named plane with a free face, and under uniaxial stress a bar along the named direction with free sides, both by linear elasticity. Slopes are for the printed orientation under each equivalent plane or direction. The series takes at each sign the one that lowers the energy most, as if the defect could turn, and does so for the form and the saddle separately, so it gives the easiest copy of this hop, which needn't be enough for long-range travel. The barrier's slopes hold only while a strain splits the lowest form's orientations by less than kT.", "notes": ["Another saddle on the path lay within 0.15 eV of this one, and could become the highest under strain.", "This charge needn't be the stable one at a given Fermi level.", "The series changes the barrier by more than the margin at which the search met another form. No such rival was strained, so at the larger strains this needn't be the barrier to travel.", "Without strain, one such path runs only along one line, or any equivalent one, and the search found none as low that spreads further.", "At a biaxial strain of -2% in r²SCAN, the lowest form may have changed its form, as an atom moved 0.87 Å and its energy is 76 meV lower than the stresses account for.", "At a biaxial strain of +2% in r²SCAN, the lowest form may have changed its form, as an atom moved 0.91 Å and its energy is 79 meV lower than the stresses account for.", "HSE06 has no value for the saddle, since an atom moved 0.38 Å from r²SCAN's structure.", "PBEsol has no value for the saddle, since an atom moved 0.38 Å from r²SCAN's structure.", "In r²SCAN the search for lower electronic states lowered the saddle by 0.06 eV, and the values are for that lower state."], "host_crystal": {"space_group": "Ia-3", "a_b_c_Å": {"r²SCAN": [10.609, 10.609, 10.609], "HSE06": [10.587, 10.587, 10.587], "PBEsol": [10.544, 10.544, 10.544], "DD-r²SCAN": [10.566, 10.566, 10.566]}, "volume_per_atom_Å3": {"r²SCAN": 14.93, "HSE06": 14.83, "PBEsol": 14.65, "DD-r²SCAN": 14.75}, "bulk_modulus_GPa": {"r²SCAN": 149, "HSE06": 149, "PBEsol": 149, "DD-r²SCAN": 156}, "elastic_constants_in_r²SCAN_GPa": {"C11": 223, "C12": 112, "C44": 75}, "band_gap_eV": {"r²SCAN": 4.67, "HSE06": 5.69, "PBEsol": 4.12, "DD-r²SCAN": 6.87}, "gap_under_pressure_meV_per_GPa": {"r²SCAN": 27.2, "HSE06": 28.9, "PBEsol": 25.6, "DD-r²SCAN": 29.2}}, "lowest_form": {"charge": -2, "net_spin_μB": 0, "structure_in_r²SCAN": {"point_group_within_0.1_Å": "1", "in_words": "One C has 1 O at 1.48 Å and 4 Y at 2.17 to 2.38 Å, and lies 0.16 Å from a site of O, which in the perfect crystal has 4 neighbours at a mean 2.28 Å. One O lies between the sites, with 1 C at 1.48 Å and 2 Y at 2.18 to 2.22 Å.", "nearest_atoms_Å": ["O 0.51 -0.42 0.33", "C -0.51 0.42 -0.33", "Y -2.02 1.34 -1.58", "Y 0.62 1.44 1.46", "Y 0.24 -1.29 -1.70", "Y -1.96 -0.91 1.01"]}, "Bader_charges_and_volumes_in_r²SCAN": "C -1.15 e and 16.3 Å³; O -1.26 e and 12.4 Å³; the perfect host's O -1.47 e and 16.2 Å³; the perfect host's Y +2.21 e and 12.9 Å³", "elastic_dipole_eV": {"r²SCAN": [8.8, 12.0, 13.4, 7.1, 2.5, 1.7], "HSE06": [9.3, 12.2, 13.5, 6.8, 2.5, 1.7], "PBEsol": [8.4, 11.4, 12.6, 6.9, 2.5, 1.6], "DD-r²SCAN": [9.1, 12.4, 13.9, 7.5, 2.7, 1.9]}, "relaxation_volume_Å3": {"r²SCAN": 12.2, "HSE06": 12.5, "PBEsol": 11.7, "DD-r²SCAN": 12.1}, "relaxation_volume_with_the_Fermi_level_at_the_conduction_band_Å3": {"r²SCAN": 3.5, "HSE06": 3.3, "PBEsol": 3.5, "DD-r²SCAN": 2.7}}, "saddle": {"charge": -2, "net_spin_μB": 0, "structure_in_r²SCAN": {"point_group_within_0.1_Å": "1", "in_words": "One C lies between the sites, with 1 O at 2.09 Å, 2 Y at 2.36 to 2.37 Å, 2 Y at 2.54 to 2.60 Å and 2 Y at 2.82 Å. The host's other largest moves are O by 0.36 Å, O by 0.35 Å, O by 0.34 Å and O by 0.33 Å.", "nearest_atoms_Å": ["C 0.00 0.00 0.00", "O 1.38 0.97 1.23", "Y 2.27 -0.65 -0.11", "Y -0.31 2.33 0.30", "Y 0.01 -0.31 2.52", "Y -0.59 -0.15 -2.53", "O -1.67 1.62 -1.30", "O 0.99 -1.60 -1.90", "O -1.67 1.03 1.90", "O 1.01 -2.17 1.31", "Y -0.27 -2.78 -0.35", "Y -2.82 0.16 0.07"]}, "Bader_charges_and_volumes_in_r²SCAN": "C -1.29 e and 15.5 Å³", "elastic_dipole_eV": {"r²SCAN": [10.5, 9.1, 9.0, 1.3, 1.1, -8.7], "DD-r²SCAN": [11.2, 9.7, 9.2, 1.3, 1.0, -9.3]}, "relaxation_volume_Å3": {"r²SCAN": 10.2, "DD-r²SCAN": 10.3}, "relaxation_volume_with_the_Fermi_level_at_the_conduction_band_Å3": {"r²SCAN": 1.5, "DD-r²SCAN": 1.0}}, "hop": {"largest_moves_between_its_ends": "C by (2.1, 1.9, -0.7) Å", "barrier_eV": {"r²SCAN": 1.51, "DD-r²SCAN": 1.59}, "migration_dipole_eV": {"r²SCAN": [-0.9, -2.3, -2.4, 1.3, 1.1, -8.7], "DD-r²SCAN": [-0.5, -2.0, -2.5, 1.3, 1.0, -9.3]}, "migration_volume_Å3": {"r²SCAN": -2.0, "DD-r²SCAN": -1.7}, "slopes_of_the_barrier": {"meV_per_%_of_biaxial_strain": {"(0 0 1)": {"r²SCAN": 8, "DD-r²SCAN": 1}, "(0 1 0)": {"r²SCAN": 10, "DD-r²SCAN": 10}, "(1 0 0)": {"r²SCAN": 38, "DD-r²SCAN": 40}}, "meV_per_%_of_strain_under_uniaxial_stress": {"[1 1 0]": {"r²SCAN": 107, "DD-r²SCAN": 111}, "[1 -1 0]": {"r²SCAN": -101, "DD-r²SCAN": -110}, "[1 0 -1]": {"r²SCAN": 17, "DD-r²SCAN": 16}, "[1 0 1]": {"r²SCAN": -9, "DD-r²SCAN": -8}, "[0 1 -1]": {"r²SCAN": 31, "DD-r²SCAN": 31}, "[0 1 1]": {"r²SCAN": 0, "DD-r²SCAN": 1}}}, "classical_rates_with_an_assumed_prefactor_of_1e13_per_s": {"at_400_°C": {"log10_of_hops_per_s": {"r²SCAN": 1.7, "DD-r²SCAN": 1.1}, "factor_at_1_GPa_of_pressure": {"r²SCAN": 1.2, "DD-r²SCAN": 1.2}, "range_of_the_methods_in_decades": 0.6}}}, "agreement_of_the_methods": "Each of the defect's volumes and slopes has 2 to 4 methods. Of the 12 that aren't close to zero, they agree on every sign, and their range is a median 7% of the largest size.", "series_in_r²SCAN": {"hydrostatic_pressure": {"volume_change_%": [-1.5, 0.0, 1.5], "pressure_GPa": [2.31, 0.0, -2.16], "lowest_form": {"mean_distance_from_C_to_its_1_nearest_O_Å": [1.475, 1.475, 1.474]}, "saddle": {"mean_distance_from_C_to_its_1_nearest_O_Å": [2.082, 2.088, 2.092]}, "barrier_eV": [1.483, 1.512, 1.539]}, "biaxial_strain_on_(0 0 1)_unless_another_is_named": {"strain_%": [-2.0, -1.0, 0.0, 1.0, 2.0], "stress_GPa": [-4.7, -2.29, 0.0, 2.16, 4.2], "volume_change_per_unit_strain": 0.99, "lowest_form": {"plane": ["(0 0 1)", "(0 0 1)", null, "(1 0 0)", "(1 0 0)"], "mean_distance_from_C_to_its_1_nearest_O_Å": [1.52, 1.476, 1.475, 1.478, 1.535]}, "saddle": {"plane": ["(1 0 0)", "(1 0 0)", null, "(0 0 1)", "(0 0 1)"], "mean_distance_from_C_to_its_1_nearest_O_Å": [2.101, 2.094, 2.088, 2.107, 2.135]}, "barrier_eV": [1.62, 1.517, 1.512, 1.566, 1.715]}, "uniaxial_stress_along_[1 1 0]_unless_another_is_named": {"strain_%": [-1.0, 0.0, 1.0], "stress_GPa": [-1.81, 0.0, 1.76], "volume_change_per_unit_strain": 0.4, "lowest_form": {"direction": ["[0 1 -1]", null, "[0 1 1]"], "mean_distance_from_C_to_its_1_nearest_O_Å": [1.473, 1.475, 1.475]}, "saddle": {"direction": ["[1 1 0]", null, "[1 -1 0]"], "mean_distance_from_C_to_its_1_nearest_O_Å": [2.097, 2.088, 2.108]}, "barrier_eV": [1.468, 1.512, 1.518]}}, "run_times": ["r²SCAN relaxation and search for lower states of the perfect supercell, in the DFT code (160 atoms): 117 s on 16 vCPUs (AMD EPYC).", "r²SCAN relaxation and search for lower states, in the DFT code, 2 runs (161 atoms): 286 to 300 s each on 16 vCPUs (AMD EPYC 9755).", "r²SCAN relaxations and searches for lower states under strain of the perfect supercell, in the DFT code, 7 runs (160 atoms): 215 to 550 s each on 16 vCPUs (AMD EPYC).", "r²SCAN relaxations and searches for lower states under strain, in the DFT code (161 atoms): 2,283 s on 16 vCPUs (AMD EPYC 9755).", "r²SCAN saddle search and search for lower states, in the DFT code (161 atoms): 3,952 s on 16 vCPUs (AMD EPYC 9755).", "r²SCAN saddle searches and searches for lower states under strain, in the DFT code (161 atoms): 6,045 s on 16 vCPUs (AMD EPYC 9755).", "HSE06 relaxation and search for lower states of the perfect supercell, in the DFT code (160 atoms): 39 s on one H200.", "HSE06 relaxation and search for lower states, in the DFT code (161 atoms): 54 s on one H100.", "HSE06 saddle search and search for lower states, in the DFT code (161 atoms): 213 s on one H100.", "PBEsol relaxation and search for lower states of the perfect supercell, in the DFT code (160 atoms): 136 s on 8 vCPUs (AMD EPYC).", "PBEsol relaxation and search for lower states, in the DFT code (161 atoms): 204 s on 8 vCPUs (AMD EPYC 9755).", "PBEsol saddle search and search for lower states, in the DFT code (161 atoms): 1,318 s on 8 vCPUs (AMD EPYC 9755).", "DD-r²SCAN relaxation and search for lower states of the perfect supercell, in the DFT code (160 atoms): 51 s on one H200.", "DD-r²SCAN relaxation and search for lower states, in the DFT code (161 atoms): 65 s on one H100.", "DD-r²SCAN saddle search and search for lower states, in the DFT code (161 atoms): 540 s on one H100."]}